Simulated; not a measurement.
{"formula": "Y2CoNiC", "space_group": "P4/mmm", "property": "plasma frequency and Fermi velocity", "method": {"name": "r²SCAN", "program": "The DFT code and BoltzTraP2 26.3.1", "known_error": "In our tests on 28 metals, its plasma frequencies missed the measured ones by 13% in the median and were mostly too high, most of all in the magnets Fe and FeSn, at 1.7 and 2.6 times the measured."}, "notes": ["BoltzTraP2 interpolated the bands from 280 irreducible k-points. The sums over the Fermi surface are at 300 K, without spin–orbit coupling. The plasma frequency is Drude's, unscreened. All electrons are taken to have one mean free path λ, which isn't calculated. Correlations that make electrons heavier are left out.", "These are the figures of the magnetic order that is given, and can change much with that order.", "The remaining notes are on the crystal's structure and ground state.", "r²SCAN puts the magnetic metals Cr, Fe and Co too low in energy beside many of their compounds, so one that has been made can seem unstable, most of all where that element is among its competing phases.", "r²SCAN can give a metal moments that are too large, or that the real one lacks, and can choose the wrong order."], "values": {"plasma_frequency_eV": 3.31, "rms_fermi_velocity_1e5_m_per_s": 4.39, "resistivity_times_mean_free_path_1e-16_ohm_m2": 20.3, "lowest_plasma_frequency_eV": 3.21, "highest_plasma_frequency_eV": 3.49, "resistivity_times_mean_free_path_along_best_axis_1e-16_ohm_m2": 20.0, "resistivity_times_mean_free_path_along_worst_axis_1e-16_ohm_m2": 20.5}, "structure": {"cell": {"a": 4.914, "c": 3.563}, "sites": [["Y", "2e", 0, 0.5, 0.5], ["Co", "1a", 0, 0, 0], ["Ni", "1c", 0.5, 0.5, 0], ["C", "1b", 0, 0, 0.5]], "relaxed_in": "r²SCAN", "starting_structure": "a calculated one from the Alexandria database"}, "ground_state": {"method": "r²SCAN", "program": "dft", "energy_above_hull_meV_per_atom": 85, "magnetic_order": "antiferromagnetic"}, "notes_on_the_results": {"notes": ["The plasma frequency is 3.21 eV in the ab plane and 3.49 along c, with a root mean square of 3.31. On their own k-mesh, these sums have 0.37 states per eV and atom at the Fermi level.", "The resistivity times λ is 20.5 × 10⁻¹⁶ Ω m² in the ab plane and 20.0 along c, with a harmonic mean of 20.3."]}, "run_times": {"this_property": ["r²SCAN single point with band energies, 5 runs (10 atoms, 490 k-points, spin-polarised): from 13 s (bands at 60 k-points) to 27 s (bands at 320 k-points) on 16 vCPUs (AMD EPYC), summing to 1.7 min.", "BoltzTraP2, band interpolation and Boltzmann transport, 3 runs (10 atoms, 12 bands): from 4 s (126 irreducible k-points) to 6 s (280 irreducible k-points) on 4 vCPUs (AMD EPYC), summing to 15 s.", "Together these used 28 vCPU-minutes."]}}